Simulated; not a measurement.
{"series": "Core levels after adsorption of NH3 on monoclinic ZrO₂(-111)", "what_changes": "how the surface is ended", "about": "These values are gathered from the members' own records, and the series may have further members that aren't given here. A pair of members is compared in the methods that have both. The methods disagree on it if two put it in opposite orders, each by more than any stated margin, and it's otherwise too close to tell if one is within that margin. Signs are counted likewise. A percentage is null where the mean size is within the margin. Agreement between methods doesn't show that they're right.", "quantities": [{"quantity": "N 1s binding energy from the clean face's vacuum level, in eV", "methods_and_checks": ["Plane-wave PAW DFT in VASP 6.6.1, as the difference of total energies with and without a core hole, corrected on a surface for the hole's periodic images. Each functional takes the same structure, which r²SCAN+rVV10 in our DFT code relaxed, mostly from a learned potential's proposal. Each element's binding energies are tied to one measured line, so the functionals' agreement on their size shows little, and it's their changes between members that test them. The runs have a frozen core, and on our test molecules r²SCAN's 2p shifts of Al, Si, P and S were on average 6 to 7% larger than all-electron PySCF's, by up to 0.6 eV, and some metals' were off by as large a share or more. A small shift whose initial- and final-state parts nearly cancel can be off by a larger one. A member with unlike atoms of an element gives the sort that its note names. Unless the quantity names an element, that atom can be of another element from one member to the next, as the one that binds comes first. Outside metals each face has its own zero, its vacuum level, so a change of binding energy between faces includes that of their potentials, and spectra wouldn't show it as it stands. Members can differ in their site and coverage, and their own records have the known errors."], "members": [{"member": "bare monoclinic ZrO₂(-111)", "note": "1s of N in NH3, bonded to 3 H, and to Zr of the surface; its sort is unchecked against measurements", "r²SCAN": 405.48, "HSE06": 405.54, "PBEsol": 405.42}, {"member": "hydroxylated monoclinic ZrO₂(-111), with 4.5 bridging OH per nm²", "note": "1s of N in NH3, bonded to 3 H, and to Zr of the surface; its sort is unchecked against measurements", "r²SCAN": 404.36, "HSE06": 404.4, "PBEsol": 404.3}], "agreement": {"margin": 0.1, "all methods": {"on_each_member's_sign": {"agree": 2, "disagree": 0}, "on_each_pair's_order": {"agree": 1, "disagree": 0}}, "HSE06 against r²SCAN": {"on_each_member's_sign": {"agree": 2, "disagree": 0}, "on_each_pair's_order": {"agree": 1, "disagree": 0}, "mean_difference": 0.05, "mean_absolute_difference_as_percent_of_the_mean_size": 0.0, "mean_absolute_difference_in_changes_between_members_as_percent_of_their_mean_size": 1.8}, "PBEsol against r²SCAN": {"on_each_member's_sign": {"agree": 2, "disagree": 0}, "on_each_pair's_order": {"agree": 1, "disagree": 0}, "mean_difference": -0.06, "mean_absolute_difference_as_percent_of_the_mean_size": 0.0, "mean_absolute_difference_in_changes_between_members_as_percent_of_their_mean_size": 0.0}}}, {"quantity": "shift from free NH3's N bonded to 3 H, in eV", "methods_and_checks": ["Plane-wave PAW DFT in VASP 6.6.1, as the difference of total energies with and without a core hole, corrected on a surface for the hole's periodic images. Each functional takes the same structure, which r²SCAN+rVV10 in our DFT code relaxed, mostly from a learned potential's proposal. Each element's binding energies are tied to one measured line, so the functionals' agreement on their size shows little, and it's their changes between members that test them. The runs have a frozen core, and on our test molecules r²SCAN's 2p shifts of Al, Si, P and S were on average 6 to 7% larger than all-electron PySCF's, by up to 0.6 eV, and some metals' were off by as large a share or more. A small shift whose initial- and final-state parts nearly cancel can be off by a larger one. A member with unlike atoms of an element gives the sort that its note names. Unless the quantity names an element, that atom can be of another element from one member to the next, as the one that binds comes first. Outside metals each face has its own zero, its vacuum level, so a change of binding energy between faces includes that of their potentials, and spectra wouldn't show it as it stands. Members can differ in their site and coverage, and their own records have the known errors."], "members": [{"member": "bare monoclinic ZrO₂(-111)", "note": "1s of N in NH3, bonded to 3 H, and to Zr of the surface; counted from free NH3's N bonded to 3 H; its sort is unchecked against measurements", "r²SCAN": -0.04, "HSE06": 0.02, "PBEsol": -0.1}, {"member": "hydroxylated monoclinic ZrO₂(-111), with 4.5 bridging OH per nm²", "note": "1s of N in NH3, bonded to 3 H, and to Zr of the surface; counted from free NH3's N bonded to 3 H; its sort is unchecked against measurements", "r²SCAN": -1.16, "HSE06": -1.12, "PBEsol": -1.22}], "agreement": {"margin": 0.1, "all methods": {"on_each_member's_sign": {"agree": 1, "disagree": 0, "too_close_to_tell": 1}, "on_each_pair's_order": {"agree": 1, "disagree": 0}}, "HSE06 against r²SCAN": {"on_each_member's_sign": {"agree": 1, "disagree": 0, "too_close_to_tell": 1}, "on_each_pair's_order": {"agree": 1, "disagree": 0}, "mean_difference": 0.05, "mean_absolute_difference_as_percent_of_the_mean_size": 8.3, "mean_absolute_difference_in_changes_between_members_as_percent_of_their_mean_size": 1.8}, "PBEsol against r²SCAN": {"on_each_member's_sign": {"agree": 1, "disagree": 0, "too_close_to_tell": 1}, "on_each_pair's_order": {"agree": 1, "disagree": 0}, "mean_difference": -0.06, "mean_absolute_difference_as_percent_of_the_mean_size": 10.0, "mean_absolute_difference_in_changes_between_members_as_percent_of_their_mean_size": 0.0}}}, {"quantity": "shift from the substrate's own line, of a surface atom that the species has changed, in eV", "methods_and_checks": ["Plane-wave PAW DFT in VASP 6.6.1, as the difference of total energies with and without a core hole, corrected on a surface for the hole's periodic images. Each functional takes the same structure, which r²SCAN+rVV10 in our DFT code relaxed, mostly from a learned potential's proposal. Each element's binding energies are tied to one measured line, so the functionals' agreement on their size shows little, and it's their changes between members that test them. The runs have a frozen core, and on our test molecules r²SCAN's 2p shifts of Al, Si, P and S were on average 6 to 7% larger than all-electron PySCF's, by up to 0.6 eV, and some metals' were off by as large a share or more. A small shift whose initial- and final-state parts nearly cancel can be off by a larger one. A member with unlike atoms of an element gives the sort that its note names. Unless the quantity names an element, that atom can be of another element from one member to the next, as the one that binds comes first. Outside metals each face has its own zero, its vacuum level, so a change of binding energy between faces includes that of their potentials, and spectra wouldn't show it as it stands. Members can differ in their site and coverage, and their own records have the known errors."], "members": [{"member": "bare monoclinic ZrO₂(-111)", "note": "3d5/2 of surface Zr bonded to 6 O, and to N of the species; its sort is unchecked against measurements", "r²SCAN": 0.19, "HSE06": 0.2, "PBEsol": 0.16}, {"member": "hydroxylated monoclinic ZrO₂(-111), with 4.5 bridging OH per nm²", "note": "3d5/2 of surface Zr bonded to 6 O, and to N of the species; its sort is unchecked against measurements", "r²SCAN": -0.32, "HSE06": -0.35, "PBEsol": -0.3}], "agreement": {"margin": 0.1, "all methods": {"on_each_member's_sign": {"agree": 2, "disagree": 0}, "on_each_pair's_order": {"agree": 1, "disagree": 0}}, "HSE06 against r²SCAN": {"on_each_member's_sign": {"agree": 2, "disagree": 0}, "on_each_pair's_order": {"agree": 1, "disagree": 0}, "mean_difference": -0.01, "mean_absolute_difference_as_percent_of_the_mean_size": 7.8, "mean_absolute_difference_in_changes_between_members_as_percent_of_their_mean_size": 7.8}, "PBEsol against r²SCAN": {"on_each_member's_sign": {"agree": 2, "disagree": 0}, "on_each_pair's_order": {"agree": 1, "disagree": 0}, "mean_difference": -0.005, "mean_absolute_difference_as_percent_of_the_mean_size": 9.8, "mean_absolute_difference_in_changes_between_members_as_percent_of_their_mean_size": 9.8}}}]}